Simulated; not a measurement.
{"material": "amorphous B₅₇Mg₁₉Al₁₈Si₆ oxide", "family": "silicate glasses and oxynitrides", "design": {"base": "B", "second": "Si", "second_percent": 6, "third": "Al", "third_percent": 18, "fourth": "Mg", "fourth_percent": 19, "nitrogen": 0}, "nominal_atomic_percent": {"Al": 7.39, "B": 23.41, "Mg": 7.8, "O": 58.93, "Si": 2.46}, "method": "One cell of this glass, which learned potentials quenched from the melt and DFT then relaxed. One cell's values scatter about the glass's. Springs kept the hot anions from pairing. So fast a quench leaves more disorder than a real glass has, and the composition may really crystallise or unmix. VASP then calculated the cells in r²SCAN+rVV10 at one k-point, without spin. A cell counts as relaxed if no force is over 0.15 eV/Å. A learned potential proposes how the ions follow a strain or a field, and directions in which it slides are pinned. That can leave one cell's modulus a fifth too high. The moduli are Voigt's averages, an upper bound. Neighbours are counted within 1.32 times the cation's usual distance to its three nearest anions, and their means are over the cations. The mean bond length averages each kind of bond's median. The formation energy is from the elements' crystals and molecules, whose runs had their own cutoff and k-meshes, with no correction. The electrons' responses are plain r²SCAN's. The spectrum is of independent electrons on a finer mesh, with the empty bands raised by HSE06's shift. Tauc's line is fitted where α is 30,000 to 200,000 per cm, and no gap is given where it ends well below the cells' lowest transitions. The index is at 633 nm, from ε∞ in a finite field, with that spectrum's dispersion.", "check_against_measurements": {"summary": "Against measurements on dense films and bulk glasses of oxides and oxynitrides, this method's mean error, and its root-mean-square error in a change, were: density 1% low and 5% (45 cases); Young's modulus 18% low and 21% (29 cases); index 1% high and 3% (34 cases); dielectric constant κ 3% low and 37% (76 cases); Tauc gap 13% low and 23% (31 cases, and 1 with no value). Over amorphous materials of all sorts, they were 1% high and 2% for 50 bond lengths, and 1% high and 13% for 53 coordination numbers. No formation energy or thermal conductivity was compared.", "properties": {"density": {"bar": "met", "least_change_taken_as_resolved": "12%"}, "Young's modulus": {"bar": "missed, with an error in a change of 21% (23% among films), against a bar of 11% and 64% for predicting no change", "least_change_taken_as_resolved": "26%"}, "refractive index": {"bar": "missed, with an error in a change of 4.1% among films, against a bar of 3.5% and 19% for predicting no change", "least_change_taken_as_resolved": "7%"}, "dielectric constant κ": {"bar": "missed, with an error in a change of 37% (45% among films), against a bar of 15% and 90% for predicting no change", "least_change_taken_as_resolved": "57%"}, "Tauc gap": {"bar": "missed, with an error in a change of 23%, against a bar of 9% and 39% for predicting no change", "least_change_taken_as_resolved": "26%"}, "mean bond length": {"bar": "missed, with an error in a change of 2.7% among films, against a bar of 2% and 22% for predicting no change", "least_change_taken_as_resolved": "4%"}, "mean coordination number": {"bar": "missed, with an error in a change of 13% (15% among films), against a bar of 10% and 69% for predicting no change", "least_change_taken_as_resolved": "17%"}}}, "atoms_in_the_cell": {"Al": 7, "B": 23, "Mg": 7, "O": 58, "Si": 3}, "density_g_per_cm3": 2.338, "youngs_modulus_gpa": 52.345, "mean_coordination": 3.75, "mean_bond_length_angstrom": 1.647, "formation_energy_ev_per_atom": -2.764, "static_dielectric_constant": 4.981, "refractive_index": 1.534, "tauc_gap_ev": 6.924, "bulk_modulus_gpa": 39.066, "shear_modulus_gpa": 20.5, "electronic_dielectric_constant": 2.325, "hse06_gap_between_levels_at_gamma_ev": 6.432, "failures": [], "structure_from_the_learned_potential": {"cubic_cell_side_angstrom": 10.463, "positions_angstrom": {"Al": [[5.854, 10.361, 8.443], [2.826, 8.282, 3.517], [5.501, 6.934, 4.076], [7.553, 0.258, 0.571], [3.827, 4.701, 2.945], [8.38, 2.624, 9.781], [2.941, 8.717, 0.124]], "B": [[4.257, 3.088, 0.65], [0.861, 4.789, 2.325], [4.076, 0.117, 4.206], [8.024, 6.426, 4.878], [4.932, 7.175, 1.476], [6.813, 4.839, 3.236], [2.411, 0.757, 6.111], [1.406, 4.564, 7.016], [4.101, 2.007, 7.342], [8.925, 2.102, 6.156], [7.405, 2.801, 2.136], [8.821, 10.451, 4.876], [0.718, 1.686, 10.232], [1.677, 4.063, 4.581], [4.277, 8.254, 8.111], [2.764, 1.142, 0.602], [7.651, 5.244, 8.758], [9.259, 7.161, 8.44], [9.658, 8.893, 1.563], [8.384, 0.647, 8.181], [0.135, 9.121, 3.821], [2.502, 6.944, 7.219], [2.605, 6.416, 1.418]], "Mg": [[0.061, 4.545, 9.87], [1.558, 9.654, 8.267], [0.833, 2.049, 7.606], [5.015, 9.866, 1.311], [9.591, 4.519, 4.871], [7.331, 8.204, 7.11], [0.081, 7.935, 6.046]], "O": [[8.536, 0.764, 9.523], [9.16, 1.585, 7.466], [1.511, 1.637, 0.905], [0.963, 4.0, 8.142], [2.873, 1.962, 6.667], [5.557, 8.658, 7.849], [6.928, 7.203, 5.196], [3.032, 0.122, 5.079], [1.221, 8.746, 10.019], [5.168, 0.927, 4.318], [5.02, 3.894, 10.316], [4.079, 6.057, 1.562], [3.715, 1.971, 0.055], [4.489, 3.242, 7.77], [7.289, 2.2, 3.372], [3.815, 7.073, 7.594], [1.641, 7.972, 7.164], [7.479, 10.286, 7.593], [6.37, 4.981, 8.429], [9.266, 6.476, 5.397], [1.935, 6.343, 0.131], [6.797, 2.457, 8.923], [9.374, 8.231, 7.65], [3.836, 7.165, 4.361], [0.637, 4.204, 3.61], [4.614, 8.088, 0.523], [9.31, 1.208, 5.156], [1.016, 3.88, 5.816], [10.209, 6.608, 9.292], [2.123, 5.421, 2.352], [7.51, 10.252, 4.595], [1.194, 8.393, 4.234], [5.546, 5.127, 3.679], [6.072, 10.372, 10.156], [3.473, 9.076, 8.868], [4.753, 0.863, 7.542], [10.164, 2.607, 10.14], [7.892, 5.377, 3.932], [2.063, 5.709, 6.794], [1.103, 0.948, 9.164], [2.461, 7.812, 1.827], [2.966, 4.101, 4.381], [3.976, 9.649, 3.22], [10.286, 9.592, 2.604], [0.026, 4.798, 1.346], [8.623, 3.349, 5.976], [8.671, 9.422, 0.887], [7.118, 4.135, 2.113], [3.141, 10.326, 0.821], [1.262, 0.304, 6.615], [9.671, 9.343, 4.863], [6.58, 0.068, 2.168], [7.774, 2.126, 1.009], [8.027, 6.535, 8.337], [8.524, 4.419, 9.393], [4.084, 3.298, 1.963], [10.123, 7.604, 1.298], [5.875, 7.428, 2.416]], "Si": [[0.614, 7.341, 0.025], [6.617, 0.74, 3.61], [5.654, 3.573, 8.85]]}}, "structure_relaxed_by_dft": {"cubic_cell_side_angstrom": 10.479, "positions_angstrom": {"Al": [[5.859, 10.378, 8.456], [2.833, 8.299, 3.526], [5.51, 6.944, 4.108], [7.56, 0.261, 0.569], [3.847, 4.709, 2.95], [8.383, 2.628, 9.796], [2.944, 8.734, 0.141]], "B": [[4.269, 3.099, 0.651], [0.867, 4.796, 2.312], [4.085, 0.109, 4.212], [8.044, 6.444, 4.897], [4.952, 7.192, 1.496], [6.828, 4.857, 3.239], [2.409, 0.734, 6.121], [1.417, 4.556, 7.028], [4.1, 2.002, 7.35], [8.935, 2.121, 6.163], [7.414, 2.815, 2.134], [8.843, 0.005, 4.881], [0.706, 1.683, 10.242], [1.676, 4.07, 4.577], [4.288, 8.26, 8.14], [2.753, 1.148, 0.604], [7.66, 5.251, 8.754], [9.282, 7.17, 8.451], [9.665, 8.907, 1.561], [8.397, 0.648, 8.19], [0.137, 9.138, 3.827], [2.513, 6.941, 7.235], [2.619, 6.426, 1.42]], "Mg": [[0.047, 4.543, 9.861], [1.554, 9.649, 8.296], [0.82, 2.031, 7.621], [5.023, 9.891, 1.31], [9.604, 4.539, 4.875], [7.346, 8.216, 7.136], [0.089, 7.969, 6.052]], "O": [[8.534, 0.769, 9.535], [9.175, 1.586, 7.473], [1.49, 1.634, 0.905], [0.978, 3.98, 8.154], [2.865, 1.947, 6.68], [5.572, 8.669, 7.877], [6.942, 7.217, 5.223], [3.037, 0.103, 5.088], [1.22, 8.751, 10.046], [5.179, 0.92, 4.328], [5.028, 3.9, 10.318], [4.095, 6.069, 1.578], [3.694, 1.993, 0.06], [4.491, 3.24, 7.774], [7.292, 2.216, 3.374], [3.829, 7.078, 7.613], [1.643, 7.966, 7.181], [7.488, 10.3, 7.602], [6.377, 4.988, 8.418], [9.291, 6.492, 5.415], [1.95, 6.356, 0.129], [6.805, 2.467, 8.927], [9.399, 8.251, 7.669], [3.843, 7.187, 4.38], [0.633, 4.219, 3.602], [4.624, 8.105, 0.541], [9.321, 1.231, 5.16], [1.011, 3.895, 5.815], [10.232, 6.611, 9.305], [2.132, 5.427, 2.35], [7.533, 10.283, 4.586], [1.198, 8.403, 4.234], [5.557, 5.14, 3.69], [6.076, 10.387, 10.17], [3.475, 9.077, 8.896], [4.753, 0.856, 7.555], [10.171, 2.609, 10.127], [7.91, 5.394, 3.943], [2.089, 5.696, 6.829], [1.108, 0.934, 9.179], [2.473, 7.825, 1.835], [2.968, 4.112, 4.379], [3.984, 9.662, 3.215], [10.286, 9.604, 2.609], [0.043, 4.798, 1.32], [8.643, 3.375, 5.995], [8.677, 9.442, 0.884], [7.131, 4.151, 2.113], [3.142, 10.348, 0.825], [1.261, 0.276, 6.632], [9.7, 9.382, 4.879], [6.581, 0.088, 2.165], [7.785, 2.132, 1.006], [8.048, 6.541, 8.335], [8.53, 4.424, 9.399], [4.117, 3.309, 1.97], [10.132, 7.613, 1.299], [5.889, 7.443, 2.447]], "Si": [[0.615, 7.341, 0.031], [6.628, 0.753, 3.613], [5.658, 3.583, 8.851]]}}, "run_times": ["melt and quench on the learned potential PET-MAD-S 1.6 (with VASP's single points, to correct its pressure), 6 runs (97 to 102 atoms): 2,854 to 6,021 s each on 4 vCPUs (AMD EPYC, Intel Xeon).", "r²SCAN+rVV10 relaxation in VASP, 6 runs (97 to 102 atoms): 298 to 888 s each on 16 vCPUs (AMD EPYC, Intel Xeon).", "r²SCAN response to a field in VASP, 4 runs (98 to 102 atoms): 447 to 1,003 s each on 16 vCPUs (AMD EPYC, Intel Xeon).", "r²SCAN+rVV10 force constants in VASP, 4 runs (98 to 102 atoms): 419 to 661 s each on 16 vCPUs (AMD EPYC).", "r²SCAN+rVV10 elastic constants in VASP, 6 runs (97 to 102 atoms): 583 to 910 s each on 16 vCPUs (AMD EPYC, Intel Xeon).", "HSE06 levels in VASP, 4 runs (98 to 102 atoms): 121 to 185 s each on 16 vCPUs (AMD EPYC).", "r²SCAN optical spectrum in VASP, 4 runs (98 to 102 atoms): 320 to 532 s each on 16 vCPUs (AMD EPYC, Intel Xeon)."]}